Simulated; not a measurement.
{"formula": "Na3GaCr2S6", "space_group": "C2/m", "property": "Bader charges", "method": {"name": "r²SCAN, with Bader's analysis of the density", "program": "our DFT code", "known_error": "In our tests on over 100 crystals, our DFT code's and VASP's mean charges of an element differed by 0.01 e in the median, and by about 0.3 e at most, in perchlorates, where our DFT code's match a calculation with all the electrons."}, "notes": ["A Bader charge is not an oxidation state: in a salt it's usually smaller, and in an alloy it also counts how the atoms share the space.", "Our own script averages the atoms' charges, and gives any maximum of the density on a bond between two like atoms of a non-metal or metalloid to those atoms.", "The remaining notes are on the crystal's structure and ground state.", "r²SCAN can choose the wrong magnetic order, or give one to a crystal that really has none."], "caution": "The crystal's structure or ground state is in some doubt; see the notes after the results.", "values": {"mean_charges_e": {"Na": 0.85, "Ga": 1.39, "Cr": 1.44, "S": -1.14}, "mean_basin_volumes_Å3": {"Na": 8.9, "Ga": 10.4, "Cr": 9.8, "S": 26.6}}, "structure": {"cell": {"a": 6.205, "b": 10.762, "c": 6.814, "beta": 107.73}, "sites": [["Na", "2a", 0, 0, 0], ["Na", "4g", 0, 0.334, 0], ["Ga", "2d", 0, 0.5, 0.5], ["Cr", "4h", 0, 0.167, 0.5], ["S", "4i", 0.2292, 0, 0.7016], ["S", "8j", 0.2362, 0.3314, 0.7023]], "relaxed_in": "r²SCAN", "starting_structure": "a calculated one from the Alexandria database"}, "ground_state": {"method": "r²SCAN", "program": "our DFT code", "energy_above_hull_meV_per_atom": 39, "magnetic_order": "antiferromagnetic"}, "notes_on_the_results": {"notes": ["The remaining notes are on the crystal's structure and ground state.", "Without a U, the gap in r²SCAN of a compound with moments on an open d shell can be several times too narrow."]}, "run_times": {"this_property": ["Our DFT code, r²SCAN single point with Bader charges (24 atoms, 96 k-points, spin-polarised): 31 s on 16 vCPUs (Intel Xeon)."]}}